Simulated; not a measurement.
{"material": "amorphous Ga₀.₆Ta₀.₄O₁.₉ on Si", "family": "amorphous insulators on silicon, germanium and other cubic channels", "design": {"channel": "Si", "host": "Ga", "guest": "Ta", "share": 0.4, "nitrogen": 0}, "what": "one periodic stack of amorphous Ga₀.₆Ta₀.₄O₁.₉ and Si(001), with two interfaces", "formula": "Ga24Ta16O92Si88", "method": "A stack is periodic, with two abrupt interfaces on Si(001), and has no native oxide, interlayer, hydrogen or fixed charge. The insulator has just enough extra anions to take the electrons of the faces' cut bonds. The insulator was melted and quenched between the faces by the learned potential PET-MAD, with every mass set to 25 u, under restraints that keep the channel whole, its back bonds free of anions, the anions apart and the film unpolarised. Then r²SCAN relaxed it for up to about eight steps at one k-point, with the channel's inner planes held, and lined up the two sides by the potentials at their atoms. The insulator's edges are medians over 6 cells of the glass alone, which PET-MAD quenched and r²SCAN relaxed. They are from PBE0 with 1/ε∞ of exact exchange, in one snapshot of PET-MAD's zero-point and 300 K vibrations. The channel's edges are HSE06's at r²SCAN's lattice, with the valence edge raised as spin–orbit coupling raises r²SCAN's. The code is our DFT code, but for the channel's lattice and spin–orbit shift and the glass's ε∞, which are VASP's.", "check_against_measurements": {"summary": "This method failed its check, against internal photoemission from one group on 12 channels and photoemission from seven groups on silicon. Between channels, a change in the insulator's conduction edge over the channel's valence edge was 0.68 eV off (root mean square), where 0.5 was allowed and predicting no change gives 0.70. A change of insulator was 0.69 eV off for electrons, against 0.64, and 0.87 for holes, against 0.92. Without silica, both were about twice as far off as predicting no change. Against internal photoemission, the conduction edges of insulators other than silica lay 0.5 eV too low on silicon, on average, and 0.5 eV too high on germanium. Barriers for holes were 0.7 eV too high on average, and Al₂O₃'s and HfO₂'s on silicon 0.9 to 2.3 eV too high. Nine of the alloy channels weren't compared, SiGe among them. The channel's gap, which the barrier for electrons subtracts, is unchecked, as are the density, the permittivity and the bonds.", "properties": {}}, "caveats": ["The potential feels no long-range field, and it sets where the ions near the interface end up, and so the interface's dipole. Melting eight pairs again in r²SCAN moved their mean barriers by up to 0.7 eV, and the standard errors leave that out.", "A stack has a gap if r²SCAN gives it over 0.3 eV at its one k-point. The others are averaged in, and the mean is unsound if they are the majority.", "By our own rule, a cell is partly crystallised if its cations' strongest Bragg peak is over half a perfect crystal's. Glassy ones have 0.15 to 0.4 of it, and some lie between.", "The hybrid's gaps of these glasses can miss those of real films by about 2 eV either way. Silica's is 9.9 eV against a measured 8.9 (Afanas'ev and Stesmans, 2000)."], "this_stack": {"electron_barrier_ev": 0.534, "hole_barrier_ev": 4.241, "r2scan_gap_at_one_k_point_ev": 0.823}, "mean_of_all_stacks": {"electron_barrier_ev": 0.571, "hole_barrier_ev": 4.204, "percent_with_a_gap": 50.0}, "partly_crystallised": false, "strongest_bragg_peak_of_the_cations": 0.204, "mean_atom_of_the_channel_faces": {"bonds_to_insulator_anions": 2.0, "bonds_to_insulator_cations": 0.0, "bonds_along_the_face": 0.0, "share_with_under_four_bonds": 0.0}, "largest_force_left_ev_angstrom": 0.245, "quench_ps": 14.7, "structure_from_learned_potential": {"lattice_angstrom": [[10.88, 0.0, 0.0], [0.0, 10.88, 0.0], [0.0, 0.0, 31.374]], "sites_fractional": [["Si", 0.966, 0.9768, 0.4372], ["Si", 0.2515, 0.2704, 0.4289], ["Si", 0.9987, 0.5151, 0.4336], ["Si", 0.3015, 0.7969, 0.435], ["Si", 0.4967, 0.004, 0.4208], ["Si", 0.6985, 0.2041, 0.4384], ["Si", 0.463, 0.4761, 0.4403], ["Si", 0.756, 0.7708, 0.4303], ["Si", 0.1154, 0.3852, 0.3882], ["Si", 0.3618, 0.1309, 0.3855], ["Si", 0.1267, 0.8775, 0.3961], ["Si", 0.378, 0.6293, 0.3937], ["Si", 0.6149, 0.3705, 0.3967], ["Si", 0.8637, 0.1236, 0.3937], ["Si", 0.6256, 0.8751, 0.3835], ["Si", 0.8627, 0.6222, 0.3899], ["Si", 0.9938, 0.2482, 0.3486], ["Si", 0.2413, 0.9965, 0.3465], ["Si", 0.0008, 0.7486, 0.3495], ["Si", 0.2508, 0.5054, 0.3475], ["Si", 0.4988, 0.2532, 0.3469], ["Si", 0.7535, 0.0029, 0.3449], ["Si", 0.4984, 0.7447, 0.3457], ["Si", 0.7409, 0.4924, 0.3489], ["Si", 0.125, 0.125, 0.3034], ["Si", 0.375, 0.375, 0.3034], ["Si", 0.125, 0.625, 0.3034], ["Si", 0.375, 0.875, 0.3034], ["Si", 0.625, 0.125, 0.3034], ["Si", 0.875, 0.375, 0.3034], ["Si", 0.625, 0.625, 0.3034], ["Si", 0.875, 0.875, 0.3034], ["Si", 0.0, 0.0, 0.2601], ["Si", 0.25, 0.25, 0.2601], ["Si", 0.0, 0.5, 0.2601], ["Si", 0.25, 0.75, 0.2601], ["Si", 0.5, 0.0, 0.2601], ["Si", 0.75, 0.25, 0.2601], ["Si", 0.5, 0.5, 0.2601], ["Si", 0.75, 0.75, 0.2601], ["Si", 0.125, 0.375, 0.2167], ["Si", 0.375, 0.125, 0.2167], ["Si", 0.125, 0.875, 0.2167], ["Si", 0.375, 0.625, 0.2167], ["Si", 0.625, 0.375, 0.2167], ["Si", 0.875, 0.125, 0.2167], ["Si", 0.625, 0.875, 0.2167], ["Si", 0.875, 0.625, 0.2167], ["Si", 0.0, 0.25, 0.1734], ["Si", 0.25, 0.0, 0.1734], ["Si", 0.0, 0.75, 0.1734], ["Si", 0.25, 0.5, 0.1734], ["Si", 0.5, 0.25, 0.1734], ["Si", 0.75, 0.0, 0.1734], ["Si", 0.5, 0.75, 0.1734], ["Si", 0.75, 0.5, 0.1734], ["Si", 0.125, 0.125, 0.13], ["Si", 0.375, 0.375, 0.13], ["Si", 0.125, 0.625, 0.13], ["Si", 0.375, 0.875, 0.13], ["Si", 0.625, 0.125, 0.13], ["Si", 0.875, 0.375, 0.13], ["Si", 0.625, 0.625, 0.13], ["Si", 0.875, 0.875, 0.13], ["Si", 0.0004, 0.0013, 0.0854], ["Si", 0.252, 0.2496, 0.0856], ["Si", 0.0011, 0.4981, 0.087], ["Si", 0.2606, 0.7413, 0.0883], ["Si", 0.5027, 0.0009, 0.088], ["Si", 0.7564, 0.245, 0.0852], ["Si", 0.504, 0.4968, 0.0842], ["Si", 0.7511, 0.7491, 0.0857], ["Si", 0.1286, 0.3769, 0.0429], ["Si", 0.3852, 0.1278, 0.0436], ["Si", 0.1378, 0.8723, 0.049], ["Si", 0.3825, 0.6237, 0.0399], ["Si", 0.6348, 0.3717, 0.0413], ["Si", 0.8835, 0.1259, 0.0377], ["Si", 0.628, 0.8811, 0.0442], ["Si", 0.8755, 0.6201, 0.0429], ["Si", 0.9917, 0.2791, 0.9953], ["Si", 0.278, 0.9782, 0.0056], ["Si", 0.035, 0.7263, 0.0089], ["Si", 0.2326, 0.5176, 0.998], ["Si", 0.5322, 0.226, 0.9983], ["Si", 0.7341, 0.0155, 0.9969], ["Si", 0.4863, 0.7801, 0.0], ["Si", 0.7747, 0.4771, 0.9961], ["O", 0.4061, 0.8702, 0.8492], ["Ta", 0.2231, 0.1887, 0.5327], ["Ga", 0.8969, 0.0047, 0.5318], ["O", 0.279, 0.7555, 0.4856], ["Ga", 0.7062, 0.7757, 0.5267], ["Ga", 0.008, 0.2865, 0.7527], ["O", 0.071, 0.1336, 0.7486], ["O", 0.0521, 0.1284, 0.8486], ["O", 0.8011, 0.054, 0.6372], ["Ga", 0.7351, 0.3076, 0.8539], ["Ta", 0.1467, 0.1203, 0.9167], ["O", 0.6246, 0.1593, 0.5681], ["O", 0.7142, 0.8133, 0.7897], ["O", 0.2753, 0.0287, 0.5218], ["O", 0.2139, 0.0496, 0.9657], ["O", 0.93, 0.6867, 0.8171], ["O", 0.0659, 0.5565, 0.7757], ["O", 0.6854, 0.7261, 0.4733], ["O", 0.3463, 0.4511, 0.8632], ["Ta", 0.9091, 0.8616, 0.9202], ["Ga", 0.0935, 0.0452, 0.7994], ["O", 0.4069, 0.2474, 0.8174], ["Ta", 0.0073, 0.1599, 0.6026], ["Ga", 0.3608, 0.4638, 0.53], ["O", 0.3757, 0.8774, 0.9868], ["O", 0.5392, 0.1077, 0.6526], ["O", 0.9561, 0.4302, 0.4731], ["O", 0.7934, 0.4718, 0.8414], ["O", 0.1759, 0.1492, 0.593], ["O", 0.173, 0.7077, 0.7313], ["Ta", 0.2311, 0.8186, 0.8716], ["O", 0.1221, 0.7855, 0.6349], ["O", 0.838, 0.9439, 0.8624], ["O", 0.9767, 0.5567, 0.555], ["Ga", 0.6277, 0.5297, 0.8432], ["O", 0.5881, 0.884, 0.6106], ["Ta", 0.4003, 0.032, 0.8347], ["O", 0.4766, 0.3683, 0.6495], ["O", 0.9183, 0.841, 0.6999], ["O", 0.2745, 0.6879, 0.9053], ["Ga", 0.8839, 0.9954, 0.6848], ["O", 0.7537, 0.9253, 0.5419], ["O", 0.8725, 0.1556, 0.5597], ["O", 0.8156, 0.7259, 0.9082], ["Ga", 0.9018, 0.099, 0.8734], ["O", 0.4838, 0.122, 0.8818], ["O", 0.2602, 0.0408, 0.8029], ["Ga", 0.2644, 0.8677, 0.5319], ["O", 0.2494, 0.999, 0.8847], ["O", 0.4714, 0.5155, 0.4903], ["O", 0.572, 0.2563, 0.7251], ["O", 0.2083, 0.7498, 0.8183], ["O", 0.3505, 0.2959, 0.54], ["O", 0.273, 0.0084, 0.649], ["O", 0.3768, 0.7847, 0.6704], ["Ta", 0.7279, 0.2218, 0.7431], ["Ta", 0.9689, 0.5112, 0.8269], ["O", 0.8838, 0.3789, 0.9838], ["O", 0.5584, 0.6273, 0.6512], ["Ga", 0.0359, 0.4261, 0.5237], ["O", 0.9806, 0.3514, 0.8042], ["O", 0.5231, 0.0171, 0.7881], ["O", 0.4402, 0.7708, 0.7602], ["Ga", 0.9333, 0.4191, 0.672], ["O", 0.0188, 0.5709, 0.6853], ["Ga", 0.5461, 0.7944, 0.657], ["O", 0.0657, 0.2766, 0.5462], ["O", 0.5813, 0.3697, 0.8698], ["O", 0.1278, 0.6234, 0.9886], ["Ga", 0.1418, 0.6565, 0.5023], ["O", 0.1913, 0.2213, 0.4732], ["O", 0.863, 0.8681, 0.4453], ["O", 0.8085, 0.2189, 0.8923], ["O", 0.9909, 0.0359, 0.9209], ["Ga", 0.4616, 0.2287, 0.6814], ["O", 0.072, 0.6368, 0.451], ["Ga", 0.277, 0.8524, 0.6282], ["O", 0.9937, 0.0236, 0.4856], ["Ga", 0.8598, 0.8428, 0.817], ["Ga", 0.9809, 0.7263, 0.6654], ["O", 0.6304, 0.1197, 0.9838], ["Ga", 0.0245, 0.81, 0.5867], ["Ta", 0.1672, 0.5255, 0.7218], ["O", 0.7093, 0.5238, 0.9536], ["O", 0.7451, 0.2441, 0.4843], ["Ta", 0.4264, 0.5246, 0.6399], ["O", 0.6117, 0.8754, 0.704], ["O", 0.9745, 0.3044, 0.6314], ["O", 0.902, 0.7192, 0.6119], ["O", 0.9894, 0.807, 0.969], ["O", 0.8141, 0.5013, 0.6425], ["O", 0.732, 0.2329, 0.8011], ["O", 0.5408, 0.4878, 0.7946], ["Ga", 0.0772, 0.7403, 0.7826], ["O", 0.5921, 0.0959, 0.4468], ["O", 0.285, 0.4494, 0.762], ["Ta", 0.4356, 0.2798, 0.8951], ["O", 0.9978, 0.9754, 0.58], ["O", 0.2676, 0.4615, 0.9514], ["O", 0.0045, 0.8992, 0.7889], ["O", 0.0615, 0.8266, 0.8858], ["O", 0.4059, 0.9039, 0.4455], ["O", 0.386, 0.531, 0.5835], ["Ta", 0.3926, 0.4107, 0.8065], ["Ta", 0.8242, 0.5518, 0.5854], ["O", 0.2264, 0.9472, 0.7294], ["O", 0.8549, 0.327, 0.7209], ["O", 0.784, 0.947, 0.9544], ["O", 0.7762, 0.4049, 0.56], ["O", 0.0798, 0.5109, 0.8709], ["O", 0.3062, 0.2066, 0.7009], ["O", 0.7894, 0.0702, 0.728], ["O", 0.0656, 0.2457, 0.9516], ["O", 0.0861, 0.3715, 0.7103], ["O", 0.1958, 0.5035, 0.5178], ["O", 0.1032, 0.7894, 0.536], ["O", 0.3596, 0.3671, 0.4422], ["Ga", 0.7414, 0.2533, 0.5411], ["O", 0.3418, 0.8152, 0.578], ["Ta", 0.6442, 0.0472, 0.6121], ["Ta", 0.1932, 0.0787, 0.6939], ["Ga", 0.311, 0.8038, 0.7244], ["O", 0.5856, 0.6535, 0.874], ["O", 0.0298, 0.081, 0.6639], ["O", 0.5588, 0.7434, 0.9583], ["Ta", 0.5774, 0.871, 0.7616], ["Ga", 0.2283, 0.5277, 0.9006], ["O", 0.6991, 0.6528, 0.5635], ["Ga", 0.6642, 0.6624, 0.9246], ["O", 0.4783, 0.282, 0.9526], ["O", 0.2661, 0.2442, 0.8978], ["O", 0.2876, 0.5364, 0.6777]]}, "structure_after_r2scan": {"lattice_angstrom": [[10.88, 0.0, 0.0], [0.0, 10.88, 0.0], [0.0, 0.0, 31.374]], "sites_fractional": [["Si", 0.9651, 0.9754, 0.436], ["Si", 0.2534, 0.2674, 0.4296], ["Si", 0.0002, 0.5107, 0.4311], ["Si", 0.3029, 0.7993, 0.4328], ["Si", 0.4983, 0.0057, 0.4208], ["Si", 0.6989, 0.2058, 0.4377], ["Si", 0.4604, 0.4763, 0.4407], ["Si", 0.7555, 0.7704, 0.4312], ["Si", 0.1164, 0.3789, 0.3881], ["Si", 0.3631, 0.1313, 0.3857], ["Si", 0.1264, 0.8783, 0.3957], ["Si", 0.3781, 0.6292, 0.3935], ["Si", 0.6132, 0.3711, 0.3973], ["Si", 0.8625, 0.1229, 0.3938], ["Si", 0.6259, 0.8748, 0.3843], ["Si", 0.861, 0.6217, 0.3905], ["Si", 0.9931, 0.2458, 0.348], ["Si", 0.2421, 0.9972, 0.3463], ["Si", 0.9999, 0.7482, 0.3494], ["Si", 0.2504, 0.5034, 0.3475], ["Si", 0.4988, 0.254, 0.3467], ["Si", 0.7528, 0.0018, 0.3448], ["Si", 0.4994, 0.7448, 0.3457], ["Si", 0.7403, 0.4923, 0.3487], ["Si", 0.125, 0.125, 0.3034], ["Si", 0.375, 0.375, 0.3034], ["Si", 0.125, 0.625, 0.3034], ["Si", 0.375, 0.875, 0.3034], ["Si", 0.625, 0.125, 0.3034], ["Si", 0.875, 0.375, 0.3034], ["Si", 0.625, 0.625, 0.3034], ["Si", 0.875, 0.875, 0.3034], ["Si", 0.0, 0.0, 0.2601], ["Si", 0.25, 0.25, 0.2601], ["Si", 0.0, 0.5, 0.2601], ["Si", 0.25, 0.75, 0.2601], ["Si", 0.5, 0.0, 0.2601], ["Si", 0.75, 0.25, 0.2601], ["Si", 0.5, 0.5, 0.2601], ["Si", 0.75, 0.75, 0.2601], ["Si", 0.125, 0.375, 0.2167], ["Si", 0.375, 0.125, 0.2167], ["Si", 0.125, 0.875, 0.2167], ["Si", 0.375, 0.625, 0.2167], ["Si", 0.625, 0.375, 0.2167], ["Si", 0.875, 0.125, 0.2167], ["Si", 0.625, 0.875, 0.2167], ["Si", 0.875, 0.625, 0.2167], ["Si", 0.0, 0.25, 0.1734], ["Si", 0.25, 0.0, 0.1734], ["Si", 0.0, 0.75, 0.1734], ["Si", 0.25, 0.5, 0.1734], ["Si", 0.5, 0.25, 0.1734], ["Si", 0.75, 0.0, 0.1734], ["Si", 0.5, 0.75, 0.1734], ["Si", 0.75, 0.5, 0.1734], ["Si", 0.125, 0.125, 0.13], ["Si", 0.375, 0.375, 0.13], ["Si", 0.125, 0.625, 0.13], ["Si", 0.375, 0.875, 0.13], ["Si", 0.625, 0.125, 0.13], ["Si", 0.875, 0.375, 0.13], ["Si", 0.625, 0.625, 0.13], ["Si", 0.875, 0.875, 0.13], ["Si", 0.0005, 0.0005, 0.0866], ["Si", 0.2519, 0.2502, 0.086], ["Si", 0.9994, 0.5014, 0.0868], ["Si", 0.2605, 0.7397, 0.0889], ["Si", 0.5051, 0.9995, 0.0875], ["Si", 0.7541, 0.2464, 0.0859], ["Si", 0.5033, 0.4966, 0.0847], ["Si", 0.7519, 0.7491, 0.0855], ["Si", 0.1284, 0.3798, 0.0439], ["Si", 0.3838, 0.1271, 0.0439], ["Si", 0.1341, 0.8685, 0.0505], ["Si", 0.382, 0.6225, 0.0402], ["Si", 0.6334, 0.3732, 0.0412], ["Si", 0.882, 0.1259, 0.0402], ["Si", 0.6323, 0.8806, 0.0428], ["Si", 0.8752, 0.6234, 0.0411], ["Si", 0.9883, 0.2781, 0.0002], ["Si", 0.2802, 0.9687, 0.0098], ["Si", 0.0331, 0.7319, 0.0063], ["Si", 0.2288, 0.5213, 0.9989], ["Si", 0.5325, 0.2239, 0.9998], ["Si", 0.7384, 0.021, 0.997], ["Si", 0.4889, 0.7758, 0.0012], ["Si", 0.776, 0.4758, 0.9963], ["O", 0.4038, 0.8716, 0.8463], ["Ta", 0.2237, 0.1808, 0.5342], ["Ga", 0.8904, 0.0012, 0.5289], ["O", 0.2805, 0.7522, 0.4832], ["Ga", 0.7007, 0.7624, 0.5297], ["Ga", 0.0061, 0.2492, 0.7598], ["O", 0.0836, 0.1181, 0.7335], ["O", 0.9884, 0.1166, 0.8059], ["O", 0.7989, 0.0347, 0.6333], ["Ga", 0.7282, 0.2958, 0.8508], ["Ta", 0.1533, 0.1165, 0.9231], ["O", 0.612, 0.1261, 0.5599], ["O", 0.7065, 0.8022, 0.7868], ["O", 0.2745, 0.0194, 0.5265], ["O", 0.2071, 0.0262, 0.9685], ["O", 0.9223, 0.6756, 0.8211], ["O", 0.0532, 0.5508, 0.7747], ["O", 0.6867, 0.7256, 0.4748], ["O", 0.3465, 0.4426, 0.8658], ["Ta", 0.9085, 0.8712, 0.9174], ["Ga", 0.097, 0.0078, 0.7783], ["O", 0.4003, 0.2401, 0.8165], ["Ta", 0.9987, 0.1464, 0.601], ["Ga", 0.3589, 0.4576, 0.5305], ["O", 0.3781, 0.8734, 0.9887], ["O", 0.544, 0.0823, 0.6437], ["O", 0.9562, 0.4332, 0.4727], ["O", 0.7877, 0.4593, 0.8394], ["O", 0.1706, 0.145, 0.5964], ["O", 0.1763, 0.6874, 0.7298], ["Ta", 0.2288, 0.8192, 0.8694], ["O", 0.1146, 0.7659, 0.6305], ["O", 0.8418, 0.9348, 0.8567], ["O", 0.952, 0.5032, 0.5617], ["Ga", 0.626, 0.5226, 0.843], ["O", 0.5861, 0.8554, 0.6068], ["Ta", 0.3927, 0.0329, 0.8319], ["O", 0.485, 0.3525, 0.6446], ["O", 0.9086, 0.8164, 0.6939], ["O", 0.276, 0.6872, 0.902], ["Ga", 0.8793, 0.9731, 0.681], ["O", 0.753, 0.9132, 0.5453], ["O", 0.8604, 0.149, 0.5586], ["O", 0.8105, 0.7382, 0.9112], ["Ga", 0.9066, 0.0945, 0.8557], ["O", 0.4756, 0.1187, 0.881], ["O", 0.2488, 0.0343, 0.8014], ["Ga", 0.2583, 0.8571, 0.5302], ["O", 0.2472, 0.0008, 0.8835], ["O", 0.4691, 0.5141, 0.4914], ["O", 0.5747, 0.2299, 0.7176], ["O", 0.2041, 0.7534, 0.8156], ["O", 0.3491, 0.2904, 0.5422], ["O", 0.2787, 0.9725, 0.6427], ["O", 0.3735, 0.7513, 0.6671], ["Ta", 0.7232, 0.1943, 0.7415], ["Ta", 0.965, 0.5034, 0.8286], ["O", 0.884, 0.3758, 0.9839], ["O", 0.5628, 0.6068, 0.6517], ["Ga", 0.0336, 0.4107, 0.5225], ["O", 0.9896, 0.3491, 0.8056], ["O", 0.5154, 0.0116, 0.7849], ["O", 0.434, 0.7619, 0.7583], ["Ga", 0.9298, 0.3958, 0.6765], ["O", 0.0221, 0.55, 0.6827], ["Ga", 0.5452, 0.7736, 0.6549], ["O", 0.0614, 0.2586, 0.5446], ["O", 0.5772, 0.3604, 0.8692], ["O", 0.126, 0.6274, 0.9868], ["Ga", 0.15, 0.6463, 0.4977], ["O", 0.1982, 0.2132, 0.4745], ["O", 0.8637, 0.8663, 0.4468], ["O", 0.8227, 0.2087, 0.8837], ["O", 0.0056, 0.0486, 0.9027], ["Ga", 0.4701, 0.2056, 0.672], ["O", 0.0831, 0.6288, 0.4466], ["Ga", 0.2745, 0.8152, 0.6235], ["O", 0.9918, 0.0249, 0.4845], ["Ga", 0.8549, 0.8283, 0.8125], ["Ga", 0.9759, 0.7005, 0.6609], ["O", 0.6322, 0.1217, 0.9833], ["Ga", 0.0142, 0.7974, 0.5831], ["Ta", 0.1632, 0.5051, 0.7218], ["O", 0.7148, 0.5208, 0.9524], ["O", 0.745, 0.2492, 0.484], ["Ta", 0.4266, 0.5074, 0.6405], ["O", 0.5984, 0.8643, 0.7013], ["O", 0.9637, 0.2815, 0.6344], ["O", 0.895, 0.7003, 0.6079], ["O", 0.9941, 0.8178, 0.9661], ["O", 0.8105, 0.485, 0.6483], ["O", 0.712, 0.2154, 0.7993], ["O", 0.5352, 0.4831, 0.795], ["Ga", 0.0761, 0.7197, 0.7803], ["O", 0.5931, 0.0971, 0.4475], ["O", 0.2743, 0.4418, 0.7661], ["Ta", 0.4322, 0.2761, 0.8964], ["O", 0.9955, 0.965, 0.5754], ["O", 0.2657, 0.4623, 0.9525], ["O", 0.9967, 0.8696, 0.7789], ["O", 0.0616, 0.8251, 0.8843], ["O", 0.4054, 0.9066, 0.4456], ["O", 0.3796, 0.5214, 0.585], ["Ta", 0.3886, 0.4051, 0.8082], ["Ta", 0.8033, 0.524, 0.5897], ["O", 0.2235, 0.9347, 0.7241], ["O", 0.852, 0.2996, 0.7241], ["O", 0.7989, 0.9685, 0.9527], ["O", 0.7258, 0.3827, 0.5696], ["O", 0.0802, 0.5073, 0.8719], ["O", 0.3105, 0.1872, 0.6882], ["O", 0.7886, 0.0427, 0.7265], ["O", 0.0641, 0.2299, 0.9581], ["O", 0.0739, 0.3557, 0.7165], ["O", 0.1902, 0.4958, 0.5199], ["O", 0.0978, 0.7718, 0.5333], ["O", 0.3551, 0.3688, 0.4446], ["Ga", 0.7217, 0.2409, 0.5402], ["O", 0.3394, 0.7873, 0.5729], ["Ta", 0.6488, 0.0168, 0.6035], ["Ta", 0.1957, 0.0613, 0.6827], ["Ga", 0.3076, 0.7882, 0.7206], ["O", 0.5909, 0.6487, 0.8737], ["O", 0.0268, 0.0499, 0.6572], ["O", 0.5541, 0.738, 0.9578], ["Ta", 0.5699, 0.8629, 0.7594], ["Ga", 0.2269, 0.5274, 0.9015], ["O", 0.6911, 0.6356, 0.5643], ["Ga", 0.6637, 0.66, 0.9254], ["O", 0.4756, 0.2775, 0.9534], ["O", 0.2606, 0.2402, 0.8998], ["O", 0.2893, 0.5051, 0.6796]]}, "definitions": "The barrier for holes is the channel's valence edge less the insulator's, and that for electrons is the insulator's conduction edge less the channel's. By our own rule, the glass's valence edge passes over one filled level for every 20 anions, which in oxides usually puts it 0.2 to 0.7 eV under the highest, and with nitrogen can put it further. Its conduction edge passes over up to as many empty levels that are spread over fewer than ten atoms.", "run_times": ["r²SCAN and HSE06 on the channel's crystal in our DFT code (8 atoms): 26 s on 16 vCPUs (Intel Xeon).", "melt, quench and vibrations of the glass with PET-MAD, 6 runs (110 atoms): 1,133 to 1,298 s each on 4 vCPUs (Intel Xeon).", "r²SCAN relaxation of the glass in our DFT code, 6 runs (110 atoms): 248 to 396 s each on 16 vCPUs (AMD EPYC, Intel Xeon).", "levels of the glass in our DFT code, once with HSE06 and twice with dielectric-dependent PBE0, 6 runs (110 atoms): 344 to 570 s each on 16 vCPUs (AMD EPYC).", "melt and quench of the insulator on the channel with PET-MAD, 10 runs (220 atoms): 1,293 to 3,387 s each on 16 vCPUs (AMD EPYC).", "r²SCAN relaxation of the stack in our DFT code, 10 runs (220 atoms): 102 to 489 s each on 16 vCPUs (AMD EPYC, Intel Xeon)."]}